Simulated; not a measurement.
{"formula": "Cs4LiMn3Br12", "space_group": "Im-3m", "property": "relaxed structure and formation energy", "method": {"name": "r²SCAN+U+rVV10 (U = 1.7 eV on Mn)", "program": "dft", "known_error": "On oxides and halides with a U in our tests, it missed measured formation enthalpies by 0.03 eV per atom and volumes by 2% on average. Its competing phases and elements may have used any of our builds. Put on one zero, their energies agreed within 0.13 meV per atom in nine of ten, but about one magnetic run in fifty ended in another state."}, "notes": ["A learned potential took the relaxation's first steps, and DFT finished it. No distortion of lower symmetry was looked for, except any that an order of spins or orbitals brings, so the crystal may be unstable against one.", "The hull is built from a list of measured and predicted phases of these elements, in the same method. Most of those were relaxed by a learned potential and then loosely by DFT, which in a few left the potential's cell as it was.", "The energies of the metals with a U, and of O₂, F₂ and Cl₂, each have a shift that is fitted to measured formation enthalpies.", "The states at the Fermi level are averaged over about 0.1 eV.", "A label such as Br1 counts that element's sites, in the structure's order.", "The formation energy is relative to bcc Cs, bcc Li, Mn's fitted energy and solid Br₂.", "Our list of phases has no other structure of this formula, so none was compared.", "r²SCAN+U+rVV10 can choose the wrong magnetic order, or give one to a crystal that really has none."], "caution": "Some of these results are doubtful; see the notes after them.", "values": {"formation_energy_eV_per_atom": -1.6, "energy_above_hull_meV_per_atom": 19, "band_gap_eV": 0.0, "states_at_fermi_level_per_eV_per_atom": 0.24, "unenhanced_sommerfeld_coefficient_mJ_per_K2_per_mol_of_atoms": 0.56, "density_g_per_cm3": 4.52, "volume_Å3_per_atom": 30.52, "magnetic_order": "ferromagnetic", "kind_of_order_is_decided_in_this_method": true, "net_moment_μB_per_formula_unit": 14.0, "dimensions_of_bonding": 3, "is_polar": false, "nearest_neighbours_Å": {"Mn–Br": 2.59, "Li–Br": 2.76, "Cs–Br": 3.78}, "neighbours": {"Cs": "12 Br at 3.78 Å [CsBr₁₂ cuboctahedron]", "Li": "6 Br at 2.76 Å [LiBr₆ octahedron]", "Mn": "6 Br (2 at 2.59 and 4 at 2.67 Å) [MnBr₆ octahedron]", "Br1": "2 Mn at 2.67 Å (180° apart) and 4 Cs at 3.78 Å", "Br2": "1 Mn at 2.59 Å, 1 Li at 2.76 Å and 4 Cs at 3.78 Å"}, "lowest_mixture_of_other_formulas": [{"formula": "CsMnBr3", "space_group": "P6_3/mmc", "share_of_atoms": 0.75, "formation_energy_eV_per_atom": -1.643, "structure_is_from": "the Materials Project"}, {"formula": "CsBr3", "space_group": "Pnma", "share_of_atoms": 0.1, "formation_energy_eV_per_atom": -1.102, "structure_is_from": "the Materials Project"}, {"formula": "Cs3Li2Br5", "space_group": "Imm2", "share_of_atoms": 0.083, "formation_energy_eV_per_atom": -1.931, "structure_is_from": "the Materials Project"}, {"formula": "LiBr", "space_group": "Fm-3m", "share_of_atoms": 0.067, "formation_energy_eV_per_atom": -1.736, "structure_is_from": "the Materials Project"}], "energy_above_that_mixture_meV_per_atom": 19}, "structure": {"cell": {"a": 10.687}, "sites": [["Cs", "8c", 0.25, 0.25, 0.25], ["Li", "2a", 0, 0, 0], ["Mn", "6b", 0, 0.5, 0.5], ["Br", "12d", 0.25, 0, 0.5], ["Br", "12e", 0.258, 0, 0]], "relaxed_in": "r²SCAN+U+rVV10 (U = 1.7 eV on Mn)", "before_relaxation": {"source": "a calculated one from the Alexandria database", "space_group": "Im-3m", "cell": {"a": 10.854}, "sites": [["Cs", "8c", 0.25, 0.25, 0.25], ["Li", "2a", 0, 0, 0], ["Mn", "6b", 0, 0.5, 0.5], ["Br", "12d", 0.25, 0, 0.5], ["Br", "12e", 0.2628, 0, 0]]}}, "notes_on_the_results": {"notes": ["Through its 6 Br, Li shares corners with 6 Mn. Through its 6 Br, Mn shares corners with 2 Li and 4 Mn (Mn–Br–Mn 180°). That count leaves out Cs.", "Occupations of the d shells' natural orbitals, out of 1 for each spin, with U = 1.7 eV on Mn: Mn, majority 1.00 × 3, 0.96, 0.95 and minority 0.13, 0.09, 0.04 × 2, 0.03.", "The electrons with a U may settle in several states, and this is the lowest that a search found in this cell.", "Its Fermi level lies about 0.3 eV below a gap of about 2.9 eV, with 1 hole between them for every 20 atoms. A functional without exact exchange, or a high symmetry, can spread out a carrier that the real crystal traps.", "The crystal comes out as a metal with its U, which suits insulators: a U favours moments, and an order of charges or orbitals that would open a gap can be missed."]}, "run_times": {"relaxation_and_ground_state": ["The learned potential PET-OMat, first guess at the structure, which DFT may not use (20 atoms): 10 s on 4 vCPUs (AMD EPYC).", "r²SCAN+U+rVV10 single point, 8 runs (20 atoms, spin-polarised): from 17 s (2×2×2 k-mesh, light settings) to 33 s (3×3×3 k-mesh, light settings) on 4 vCPUs (Intel Xeon), summing to 3.1 min.", "r²SCAN+U+rVV10 single point, 9 runs (spin-polarised): from 7 s (20 atoms, 3×3×3 k-mesh, light settings) to 2.5 min (80 atoms, 64 k-points) on 16 vCPUs (Intel Xeon), summing to 5.9 min.", "r²SCAN+U+rVV10 search for the lowest filling of the orbitals, 2 runs (20 atoms, 2×2×2 k-mesh, spin-polarised, light settings): 38 to 43 s each on 4 vCPUs (Intel Xeon).", "r²SCAN+U+rVV10 relaxation, 3 runs (spin-polarised): from 36 s (20 atoms, 4×4×4 k-mesh, 5 steps) to 3.5 min (80 atoms, 16 k-points, 5 steps) on 16 vCPUs (Intel Xeon), summing to 5.6 min.", "r²SCAN+U+rVV10 single point with band energies, 2 runs (20 atoms, 256 k-points, spin-polarised): 16 s (bands at 11 k-points) and 55 s (bands at 32 k-points) on 16 vCPUs (Intel Xeon).", "Together these used 3.7 vCPU-hours."]}}